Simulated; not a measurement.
{"formula": "Rb2SiTe3", "space_group": "C2/m", "property": "electric field gradients and quadrupole couplings", "method": {"name": "r²SCAN+rVV10", "program": "dft", "known_error": "In our tests on 74 crystals, 83 quadrupole couplings of various elements lay typically 10% from the measured ones, and within 25% four times in five, though small ones can be far off."}, "notes": ["The gradients are for atoms at rest. Vzz is the tensor's principal value of largest size. A coupling is the size of eQVzz/h, for the isotope's tabulated quadrupole moment Q (Stone, IAEA, INDC(NDS)-0833, 2021). A site's number counts its element's sites in the structure's order.", "Spin–orbit coupling is left out, which can move the gradients at and beside Te. In our tests it moved some heavy elements' by next to nothing, and Bi's in Bi₂Se₃ by over half.", "The remaining notes are on the crystal's structure and ground state.", "Without spin–orbit coupling, a narrow gap in r²SCAN+rVV10 of a compound of Sb, Te, Hg or Tl can be too wide as well as too narrow."], "values": {"sites": {"Rb1": {"Vzz_1e21_V_per_m2": 2.41, "asymmetry": 0.1, "Vzz_axis": "at 52° to its shortest bond (to Te)", "isotope": "87Rb", "quadrupole_coupling_size_MHz": 7.77, "highest_NQR_line_MHz": 3.89}, "Rb2": {"Vzz_1e21_V_per_m2": 3.09, "asymmetry": 0.3, "Vzz_axis": "at 66° to its shortest bond (to Te)", "isotope": "87Rb", "quadrupole_coupling_size_MHz": 9.96, "highest_NQR_line_MHz": 5.05}, "Si": {"Vzz_1e21_V_per_m2": -2.54, "asymmetry": 0.68}, "Te1": {"Vzz_1e21_V_per_m2": -49.5, "asymmetry": 0.52}, "Te2": {"Vzz_1e21_V_per_m2": 53.1, "asymmetry": 0.14}, "Te3": {"Vzz_1e21_V_per_m2": 55.1, "asymmetry": 0.08}}}, "structure": {"cell": {"a": 14.522, "b": 7.557, "c": 10.514, "beta": 123.28}, "sites": [["Rb", "4i", 0.0907, 0, 0.3724], ["Rb", "4i", 0.3074, 0, 0.1767], ["Si", "4i", 0.3812, 0, 0.8141], ["Te", "4g", 0, 0.2498, 0], ["Te", "4i", 0.1972, 0, 0.7729], ["Te", "4i", 0.3917, 0, 0.5883]], "relaxed_in": "r²SCAN+rVV10", "starting_structure": "a calculated one from the Open Quantum Materials Database"}, "ground_state": {"method": "r²SCAN+rVV10", "program": "dft", "energy_above_hull_meV_per_atom": 10, "magnetic_order": "none"}, "run_times": {"this_property": ["r²SCAN+rVV10 single point with electric field gradients (12 atoms, 96 k-points): 14 s on 16 vCPUs (Intel Xeon)."]}}